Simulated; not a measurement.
{"formula": "Cu6Zn3As4S12", "space_group": "R3", "property": "point defect", "of": {"defect": "Se on As's site", "site": ["As", "9b", 0.1629, 0.1168, 0.9969]}, "method": {"name": "r²SCAN supercell at one k-point, searched from several starting structures in PBEsol, corrected for its size, and set against HSE06's band edges", "program": "VASP 6.6.1, with our DFT code for the band edges and the permittivity, and pydefect 0.10.1 for the correction", "known_error": "Twenty donors' levels were 0.15 eV from measured ones on average, but the seven deeper than 0.1 eV were 0.4 off and the worst 1.4; formation energies were 0.5 eV off for Schottky and Frenkel pairs, nearly all in halides, and a like calculation of neutral oxygen vacancies was 0.8 eV off."}, "notes": ["The remaining notes are on the crystal's structure and ground state.", "r²SCAN puts Cu's and Ag's filled d levels too high, so such a compound's gap is typically 0.6 to 1.1 eV too narrow, and can close."], "caution": "Some of these results are doubtful; see the notes after them.", "structure": {"cell": {"a": 13.43, "c": 9.141}, "sites": [["Cu", "9b", 0.037, 0.592, 0], ["Cu", "9b", 0.0526, 0.1674, 0.6776], ["Zn", "9b", 0.1067, 0.3584, 0.9963], ["As", "3a", 0, 0, 0.3121], ["As", "9b", 0.1629, 0.1168, 0.9969], ["S", "9b", 0.0311, 0.5977, 0.7501], ["S", "9b", 0.0453, 0.1694, 0.4274], ["S", "9b", 0.1052, 0.3551, 0.7393], ["S", "9b", 0.1921, 0.1317, 0.7541]], "relaxed_in": "r²SCAN", "starting_structure": "a calculated one from the Materials Cloud three-dimensional crystals database, as copied in the data set Massive Atomic Diversity"}, "values": {"host_band_gap_eV": 1.64, "stable_charges": [1, 0, -1, -3], "further_charges_may_be_stable": true, "transition_levels": [{"charges": "+1/0", "above_valence_band_eV": 0.36, "below_conduction_band_eV": 1.27}, {"charges": "0/-1", "above_valence_band_eV": 0.76, "below_conduction_band_eV": 0.88}, {"charges": "-1/-3", "above_valence_band_eV": 1.34, "below_conduction_band_eV": 0.29}], "formation_energy_with_fermi_level_at_valence_band_top_eV": {"+1": 1.18, "0": 1.54, "-1": 2.3, "-2": 3.68, "-3": 4.99}, "formation_energy_with_fermi_level_in_mid_gap_eV": 1.48, "growth_for_these_energies": {"favours_the_defect": "most", "chemical_potentials_from_elements_at_0_K_eV": {"Se": -0.24, "As": 0.0}, "in_equilibrium_with": ["the phases into which the crystal would decompose, in its place", "elemental As", "solid As₄Se₄ from the Materials Project"]}, "unpaired_electrons": {"+1": 0, "0": 1, "-1": 0, "-3": 0}, "capture_of_a_carrier": {"charge_before": 0, "captures": "electron", "zero_phonon_line_eV": 0.88, "relaxation_energy_eV": 0.25, "mean_phonon_energy_meV": 25, "huang_rhys_factor": 9.9, "classical_barrier_to_nonradiative_capture_eV": 0.4, "emission_peak_if_radiative_eV": 0.63, "emission_width_at_300_K_eV": 0.28}}, "ground_state": {"method": "r²SCAN", "program": "our DFT code", "energy_above_hull_meV_per_atom": 32, "magnetic_order": "none"}, "notes_on_the_results": {"notes": ["Charges from +1 to −3 were calculated, in a supercell of 50 atoms whose images lie 9.9 Å apart. There, at one mean-value k-point, away from Γ, VASP relaxed 20 defect structures with PBEsol, and then, with r²SCAN, the best at each charge that the defect held. A relaxation stops, often at its first step in the second functional, once it is predicted to gain under 4 meV more in the first or 8 meV in the second, and that gain is counted. One that runs out of steps may have up to 50 meV left. The size correction (after Kumagai and Oba) uses a static permittivity of 12.1 to 12.3 by axis. Of two sites it is on the one that is lowest at a charge of +1, by 0.11 eV in PBEsol. Its other charges were started only there, and on another site its levels may differ.", "Aligned by the mean electrostatic potential, HSE06's valence-band top lies 0.55 eV below r²SCAN's, and its conduction-band bottom 0.16 eV above r²SCAN's, whose gap is 0.93 eV with the supercell's settings. Unless it is said below, a deep level stays put while those edges move, so its depth changes by that edge's shift.", "The level (−1/−3) takes more than one electron at once, but there the charge −2 lies 0.04 eV higher, so near that a negative U isn't shown.", "At a charge of +1, it has 3 S at 2.24 to 2.42 Å, where As had 3 S at 2.25 to 2.36 Å. At a charge of 0, with one unpaired electron and 50% of the atoms' spin on one Se and one S, it has 2 S at 2.25 to 2.29 Å, where As had 3 S at 2.25 to 2.36 Å (of which 1 S is now 2.87 Å away), and lies 0.4 Å off the site. At a charge of −1, it has 2 S at 2.28 Å, where As had 3 S at 2.25 to 2.36 Å (of which 1 S is now 3.16 Å away), and lies 0.6 Å off the site. At a charge of −3, it has 1 S at 2.25 Å and 2 As at 2.61 to 2.66 Å, where As had 3 S at 2.25 to 2.36 Å (of which 2 S are now 3.06 to 3.12 Å away), and lies 0.8 Å off the site.", "These energies put the crystal 32 meV per atom above its competing phases of other formulas, so it is taken as level with them, which narrows the chemical potentials' range or fixes them.", "At a charge of 0 the defect can capture an electron from the conduction-band bottom, which frees 0.88 eV. The atoms then move, by 3.0 amu^½ Å in mass-weighted distance, and give 0.25 eV to phonons, so the emission peaks at 0.63 eV. Of that relaxation, 0.04 eV is the correction for the cell's size, mostly for the ions' polarisation beyond it. The motion and its forces are only those within the cell. By the forces that set off that motion, the phonons' mean energy is 25 meV, and so the Huang–Rhys factor is 9.9. That makes the band 0.19 eV wide at half its height in the cold, and 0.28 eV at 300 K. The two states' parabolas cross 0.40 eV up, which is the classical barrier to capture without light. Any error in HSE06's gap passes into these energies. Stiff modes rule the phonons' mean energy, so the Huang–Rhys factor is a lower bound. In our tests in GaN, this method's emission peaks were 0.15 to 0.9 eV too low.", "That near the conduction-band bottom, and at so high a charge, (−1/−3) may not lie in the gap at all, given the error of the correction for the cell's size.", "The level (+1/0) lies inside r²SCAN's own valence band, and would leave the gap if it moved with that edge to HSE06's. Only the nearest neighbours are listed, so longer bonds may be left out."]}, "run_times": {"this_property": ["Our DFT code, r²SCAN single point (25 atoms, 3×3×3 k-mesh): 21 s on 4 vCPUs (AMD EPYC).", "Our DFT code, HSE06 single point with band energies (25 atoms, 28 k-points, bands at 2 k-points): 4.5 min on 16 vCPUs (AMD EPYC).", "Our DFT code, r²SCAN single point with band energies (25 atoms, 54 k-points, bands at 4 k-points): 17 s on 16 vCPUs (AMD EPYC).", "Our DFT code, r²SCAN DFPT Γ-point phonons, permittivity and Born charges with their ground state (25 atoms, 4×4×4 k-mesh, further k-points of its own for the field's response): 6.5 min on 16 vCPUs (AMD EPYC).", "pydefect, finite-size charge corrections, 23 runs: 2 to 3 s each on 4 vCPUs (AMD EPYC), summing to 58 s.", "Its runs, timed or not, include those on the perfect crystal, and any on an element, but not those behind its hull of competing phases."]}}